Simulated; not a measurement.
{"formula": "TaMoS4", "space_group": "Cm", "property": "effective masses", "method": {"name": "r²SCAN+rVV10 without spin–orbit coupling or phonons, as the bare bands' conductivity masses, averaged over each edge's carriers at 300 K", "program": "The DFT code and BoltzTraP2 26.3.1", "known_error": "We have no test on magnets, whose masses depend strongly on the functional."}, "notes": ["The layers lie in the bc plane.", "A carrier's mass is the harmonic mean over directions.", "The distance to the next band is the least at one k-point, among the states within 0.1 eV of the edge.", "The masses are averaged over magnetic domains.", "The moments are held in their order, which a real crystal may have lost at 300 K. Another order, even of nearly the same energy, can halve or double a heavy mass.", "The remaining notes are on the crystal's structure and ground state.", "With spin–orbit coupling a gap in r²SCAN+rVV10 is usually too narrow, so it needn't be nearer the real one than the gap without.", "r²SCAN+rVV10 can choose the wrong magnetic order, or give one to a crystal that really has none."], "caution": "Some of these results are doubtful; see the notes after them.", "structure": {"cell": {"a": 12.321, "b": 3.263, "c": 5.657, "beta": 98.88}, "sites": [["Ta", "2a", 0, 0, 0], ["Mo", "2a", 0.5001, 0, 0.4912], ["S", "2a", 0.1255, 0, 0.7007], ["S", "2a", 0.372, 0, 0.121], ["S", "2a", 0.6284, 0, 0.2073], ["S", "2a", 0.875, 0, 0.6165]], "relaxed_in": "r²SCAN+rVV10", "starting_structure": "a calculated one from the Alexandria database"}, "values": {"electron_mass_mₑ": 1.0, "electron_masses_by_direction_mₑ": {"along c": 0.5, "along b": 1.1, "normal to the bc plane": 17}, "electron_mass_within_layers_mₑ": 0.68, "electron_density_of_states_mass_mₑ": 3.7, "effective_density_of_conduction_states_at_300_K_per_cm3": 1.8e+20, "distance_to_the_next_conduction_band_of_its_spin_eV": 1.73, "hole_mass_mₑ": 1.1, "hole_masses_by_direction_mₑ": {"along c": 0.69, "along b": 0.74, "normal to the bc plane": 15}, "hole_mass_within_layers_mₑ": 0.72, "hole_density_of_states_mass_mₑ": 3.3, "effective_density_of_valence_states_at_300_K_per_cm3": 1.5e+20, "distance_to_the_next_valence_band_of_its_spin_eV": 0.28}, "ground_state": {"method": "r²SCAN+rVV10", "program": "dft", "energy_above_hull_meV_per_atom": 9, "magnetic_order": "antiferromagnetic"}, "notes_on_the_results": {"notes": ["Spin–orbit coupling, which is left out, takes much of r²SCAN+rVV10's gap, so the real masses may be far from these, and even several times lighter.", "The gap of these bands, 0.13 eV, is well under HSE06's, 0.61, but HSE06 can overstate the gaps of such compounds, so either may be the nearer.", "The real crystal may be a metal, without these band edges.", "The magnetic cell is twice as large as the crystal's primitive cell. That folds the bands, so the next band can be the same one, brought from another wavevector.", "The remaining notes are on the crystal's structure and ground state.", "In r²SCAN+rVV10, a gap as narrow as this crystal's is often half the real one, or less."]}, "run_times": {"this_property": ["r²SCAN+rVV10 single point with band energies, 6 runs (12 atoms, 480 k-points, spin-polarised): from 62 s (bands at 1 k-point) to 96 s (bands at 300 k-points) on 16 vCPUs (AMD EPYC), summing to 8.2 min.", "BoltzTraP2, band interpolation and Boltzmann transport (12 atoms, 8 bands, 678 irreducible k-points): 13 s on 4 vCPUs (AMD EPYC).", "Together these used 2.2 vCPU-hours."]}}